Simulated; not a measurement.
{"formula": "B3N3H12", "space_group": "Pbcm", "property": "Bader charges", "method": {"name": "r²SCAN+rVV10, with Bader's analysis of the density", "program": "our DFT code", "known_error": "In our tests on over 100 crystals, our DFT code's and VASP's mean charges of an element differed by 0.01 e in the median, and by about 0.3 e at most, in perchlorates, where our DFT code's match a calculation with all the electrons."}, "notes": ["Sites are numbered by element in the order of the structure's list, and are given only where an element's atoms differ by 0.05 e or more.", "A Bader charge is not an oxidation state: in a salt it's usually smaller, and in an alloy it also counts how the atoms share the space.", "Our own script averages the atoms' charges, and gives any maximum of the density on a bond between two like atoms of a non-metal or metalloid to those atoms.", "The remaining notes are on the crystal's structure and ground state.", "In a crystal of molecules, the gap in r²SCAN+rVV10 was typically 35 to 45% narrower than by G₀W₀ in our tests."], "structure": {"cell": {"a": 4.283, "b": 12, "c": 10.979}, "sites": [["N", "4d", 0.2443, 0.1322, 0.25], ["N", "8e", 0.245, 0.5506, 0.6346], ["H", "4d", 0.007, 0.1407, 0.25], ["H", "4d", 0.243, 0.7898, 0.25], ["H", "4d", 0.3261, 0.2121, 0.25], ["H", "4d", 0.3595, 0.3794, 0.25], ["H", "8e", 0.0076, 0.5548, 0.627], ["H", "8e", 0.2443, 0.1215, 0.0409], ["H", "8e", 0.3259, 0.5899, 0.5585], ["H", "8e", 0.36, 0.576, 0.1268], ["B", "4d", 0.3559, 0.8828, 0.25], ["B", "8e", 0.3556, 0.0745, 0.1293]], "relaxed_in": "r²SCAN+rVV10", "starting_structure": "a measured one from the Crystallography Open Database"}, "values": {"mean_charges_e": {"N": -1.58, "H": -0.12, "B": 2.06}, "charges_of_unlike_sites_e": {"H1": 0.41, "H2": -0.66, "H3": 0.43, "H4": -0.65, "H5": 0.4, "H6": -0.66, "H7": 0.43, "H8": -0.65}, "mean_basin_volumes_Å3": {"N": 13.0, "H": 7.2, "B": 2.4}}, "ground_state": {"method": "r²SCAN+rVV10", "program": "our DFT code", "energy_above_hull_meV_per_atom": 53, "magnetic_order": "none"}, "notes_on_the_results": {"notes": ["The basins leave out 6% of the cell, where the density is under 0.001 electrons per bohr³.", "The remaining notes are on the crystal's structure and ground state.", "Its volume ends 6% smaller than in the measured structure from which it began. The calculation leaves out thermal and zero-point expansion."]}, "run_times": {"this_property": ["Our DFT code, r²SCAN+rVV10 single point with Bader charges (72 atoms, 84 k-points): 39 s on 16 vCPUs (AMD EPYC)."]}}